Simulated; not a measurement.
{"formula": "NbCo2", "space_group": "P6_3/mmc", "property": "a calculation that gave no result", "of": {"calculation": "a slab", "settings": {"faces": 3, "most_electrons": 2100, "hybrid_electrons": 1200, "states": true, "thickness": 12, "hybrid": false}, "face": "(1 0 -1 1)", "cut": "2 of 2"}, "method": {"name": "a slab, for the crystal as relaxed in r²SCAN", "program": "dft"}, "notes": ["The remaining notes are on the crystal's structure and ground state.", "r²SCAN puts the magnetic metals Cr, Fe and Co too low in energy beside many of their compounds, so one that has been made can seem unstable, most of all where that element is among its competing phases.", "r²SCAN can give a metal moments that are too large, or that the real one lacks, and can choose the wrong order."], "structure": {"cell": {"a": 4.792, "c": 7.901}, "sites": [["Nb", "4f", "1/3", "2/3", 0.0598], ["Co", "2a", 0, 0, 0], ["Co", "6h", 0.8309, 0.6618, 0.25]], "relaxed_in": "r²SCAN", "starting_structure": "a calculated one from the Materials Project"}, "ground_state": {"method": "r²SCAN", "program": "dft", "energy_above_hull_meV_per_atom": 17, "magnetic_order": "ferromagnetic"}, "notes_on_the_results": {"notes": ["The slab of (1 0 -1 1) gave no values. A run needed more time or memory than it was given."]}, "run_times": {"this_calculation": ["The learned potential PET-OMat, first guess at the structure, which DFT may not use (12 atoms): 15 s on 4 vCPUs (Intel Xeon).", "The learned potential PET-OMat, screening and relaxations of candidate slabs, 3 runs (at most 96 atoms): from 62 s (1 face) to 2.5 min (12 faces) on 16 vCPUs (AMD EPYC), summing to 4.7 min.", "r²SCAN relaxation in a fixed cell, 3 runs (spin-polarised, cell with vacuum): from 59 s (24 atoms, 64 k-points, 5 steps) to 8.3 min (36 atoms, 32 k-points, 10 steps) on 16 vCPUs (AMD EPYC), summing to 12 min.", "r²SCAN single point, 6 runs (spin-polarised): from 19 s (12 atoms, 1,296 k-points) to 4.7 min (36 atoms, 72 k-points, cell with vacuum) on 16 vCPUs (AMD EPYC), summing to 10 min.", "r²SCAN relaxation in a fixed cell, unfinished (72 atoms, 16 k-points, spin-polarised, cell with vacuum): 5.6 h on 16 vCPUs (AMD EPYC).", "Together these used 96 vCPU-hours."]}}